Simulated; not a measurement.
{"formula": "Mg3Rh4Al", "space_group": "P4/mmm", "property": "relaxed structure and formation energy", "method": {"name": "r²SCAN", "program": "dft", "known_error": "On alloys and other crystals with few anions or none in our tests, it missed measured formation enthalpies by 0.05 eV per atom and volumes by 1.5% on average. Its competing phases and elements may have used one too. Put on one zero, their energies agreed within 0.13 meV per atom in nine of ten, but about one magnetic run in fifty ended in another state."}, "notes": ["A learned potential took the relaxation's first steps, and DFT finished it. No distortion of lower symmetry was looked for, except any that an order of spins or orbitals brings, so the crystal may be unstable against one.", "The hull is built from a list of measured and predicted phases of these elements, in the same method. Most of those were relaxed by a learned potential and then loosely by DFT, which in a few left the potential's cell as it was.", "In our tests the cohesive energies of 22 transition metals missed by 0.4 eV per atom on average, and a compound carries its elements' errors in proportion.", "The states at the Fermi level are averaged over about 0.1 eV.", "A label such as Mg1 counts that element's sites, in the structure's order.", "The formation energy is relative to hcp Mg, fcc Rh and fcc Al."], "values": {"formation_energy_eV_per_atom": -0.674, "energy_above_hull_meV_per_atom": 8, "cohesive_energy_eV_per_atom": 4.49, "band_gap_eV": 0.0, "states_at_fermi_level_per_eV_per_atom": 0.39, "unenhanced_sommerfeld_coefficient_mJ_per_K2_per_mol_of_atoms": 0.92, "density_g_per_cm3": 7.42, "volume_Å3_per_atom": 14.31, "magnetic_order": "none", "dimensions_of_bonding": 3, "is_polar": false, "nearest_neighbours_Å": {"Rh–Al": 2.58, "Mg–Rh": 2.66}, "neighbours": {"Mg1": "8 Rh at 2.67 Å and 6 Mg (4 at 3.04 and 2 at 3.13 Å)", "Mg2": "8 Rh (4 at 2.66 and 4 at 2.70 Å), 5 Mg (4 at 3.04 and 1 at 3.13 Å) and 1 Al at 3.05 Å", "Rh1": "8 Mg (4 at 2.66 and 4 at 2.67 Å) and 4 Rh at 3.04 Å", "Rh2": "4 Al at 2.58 Å, 4 Mg at 2.70 Å and 5 Rh (1 at 2.85 and 4 at 3.04 Å)", "Al": "8 Rh at 2.58 Å, 4 Al at 3.04 Å and 2 Mg at 3.05 Å"}, "lowest_mixture_of_other_formulas": [{"formula": "Mg5Rh6Al", "space_group": "Immm", "share_of_atoms": 0.75, "formation_energy_eV_per_atom": -0.611, "structure_is_from": "Alexandria"}, {"formula": "MgRh2Al", "space_group": "Fm-3m", "share_of_atoms": 0.25, "formation_energy_eV_per_atom": -0.892, "structure_is_from": "the Materials Project"}], "energy_above_that_mixture_meV_per_atom": 7}, "structure": {"cell": {"a": 3.043, "c": 12.368}, "sites": [["Mg", "1a", 0, 0, 0], ["Mg", "2g", 0, 0, 0.253], ["Rh", "2h", 0.5, 0.5, 0.1272], ["Rh", "2h", 0.5, 0.5, 0.3849], ["Al", "1b", 0, 0, 0.5]], "relaxed_in": "r²SCAN", "before_relaxation": {"source": "a calculated one from the Alexandria database", "space_group": "P4/mmm", "cell": {"a": 3.066, "c": 12.521}, "sites": [["Mg", "1a", 0, 0, 0], ["Mg", "2g", 0, 0, 0.253], ["Rh", "2h", 0.5, 0.5, 0.1274], ["Rh", "2h", 0.5, 0.5, 0.3851], ["Al", "1b", 0, 0, 0.5]]}}, "notes_on_the_results": {"notes": ["The crystal lies 8 meV per atom above another structure of this formula, one built by analogy with a form of Sc₃Rh₄Al, in space group R-3m. That structure has a formation energy of −0.682 eV per atom and 14.2 Å³ per atom, and is listed with 8 atoms in its primitive cell. On its own mesh of k-points, that structure's gap is zero in r²SCAN.", "The relaxed crystal is itself among the listed phases, one from Alexandria.", "No lower state came from starting with parallel spins."]}, "run_times": {"relaxation_and_ground_state": ["The learned potential PET-MAD, first guess at the structure, which DFT may not use (8 atoms): 15 s on 4 vCPUs (AMD EPYC).", "r²SCAN single point, 5 runs (8 atoms): from 7 s (256 k-points, light settings) to 15 s (768 k-points) on 4 vCPUs (AMD EPYC), summing to 55 s.", "r²SCAN relaxation (8 atoms, 324 k-points, 5 steps): 14 s on 4 vCPUs (AMD EPYC).", "r²SCAN relaxation (8 atoms, 768 k-points, 4 steps): 7 s on 16 vCPUs (AMD EPYC).", "r²SCAN single point with band energies (8 atoms, 392 k-points, bands at 196 k-points): 21 s on 4 vCPUs (AMD EPYC).", "Together these used 8.9 vCPU-minutes."]}}